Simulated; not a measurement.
{"material": "amorphous SiO₂/largely crystalline HfO₂ with an oxide layer of 75% Pr and 25% Gd", "family": "dipole layers between amorphous silica and largely crystalline hafnia", "design": {"dopant": "Pr", "codopant": "Gd", "share": 25}, "added_cations_1e14_per_cm2": {"Gd": 1.81, "Pr": 5.44}, "method": "Learned potentials made this structure. NEP89 quenched the two films, and PET-MAD relaxed them, and then, with every mass set to 25 u, melted the middle of the stack at 5000 K, held it at 3200 K for 4.5 ps, cooled it to 1400 K in 9 ps and then to 100 K, and relaxed it. r²SCAN in VASP at 420 eV (PAW, Γ point, dipole correction) then relaxed it for up to 12 steps, towards 0.12 eV/Å. Atoms tagged 0 stayed where the potentials put them, and those tagged 2 moved as one body. A threshold shift is the vacuum step of a blank, which is the same stack with a layer of HfO₂, less this stack's. The learned potential is poor for open 4f shells, so it melted Y in place of Gd, and only the DFT relaxation tells the two apart. There Gd is trivalent, with its 4f electrons held in the core, so their levels are left out of the gap. The learned potential is poor for open 4f shells, so it melted La in place of Pr, and only the DFT relaxation tells the two apart. There Pr is trivalent, with its 4f electrons held in the core, so their levels are left out of the gap. Our DFT code has no PAW file of Eu, Gd or Yb with 4f in the core, so VASP calculated these cells. The undoped ones are our DFT code's.", "check_against_measurements": "This method missed its check: for six elements, differences between mean shifts were 0.32 V off, where 0.25 was allowed and predicting no change gives 0.44. That supports a large change's direction, and not its size. The other quantities are unchecked. Measured with Gd alone, in other stacks: about −0.35 V from a cap of unknown dose, though +0.11 V without the gate's silicon overlayer (Caraveo-Frescas et al., Applied Physics Letters, 2012). No measured shift was compared for Pr.", "limits": "There is no silicon channel, gate metal or fixed charge, and the layer was put at the interface by hand. The potentials have no explicit long-range electrostatics. PET-MAD's energies favour large dipoles more than r²SCAN's do, so it probably exaggerates differences between layers. The slab's free faces can set its gap. The melt's height is fixed by an assumed volume for each oxide, which the added thickness mostly repeats.", "note": "This is one small glass. Its step scatters from glass to glass by 0.6 to 1.2 V, depending on the layer, so only the mean of many is a prediction. A state's shares are of its weight inside VASP's PAW spheres, and another division would give other shares.", "caution": "Some of these results are doubtful; see the notes after them.", "zero_of_the_shifts": "The blank only adds HfO₂ to HfO₂, which should shift nothing, yet its vacuum step lies 0.26 ± 0.05 V from that of the stack with no layer, for an unknown cause. So the zero of these shifts is unsure by about that much, and those from the blank were mostly more negative than the measured ones.", "threshold_shift_of_all_cells_V": {"mean": -0.551, "standard_error": 0.065, "cells": 128, "mean_from_the_stack_with_no_layer": -0.287}, "r2SCAN": {"vacuum_step_hafnia_less_silica_eV": 0.37, "slab_gap_eV": 3.559, "highest_filled_state_shares": {"O": 0.89, "Si": 0.0, "Hf": 0.05, "Pr": 0.02, "Gd": 0.04}, "lowest_empty_state_shares": {"O": 0.49, "Si": 0.17, "Hf": 0.0, "Pr": 0.34, "Gd": 0.0}, "threshold_shift_V": -1.46, "largest_force_left_eV_per_angstrom": 0.142, "dopants": {"Gd": {"effective_coordination_number": 5.78, "oxygen_bond_angstrom": 2.313, "share_of_its_oxygens_on_Si": 0.0, "share_of_its_oxygens_on_Hf": 0.9}, "Pr": {"effective_coordination_number": 5.08, "oxygen_bond_angstrom": 2.396, "share_of_its_oxygens_on_Si": 0.52, "share_of_its_oxygens_on_Hf": 0.52}}, "Si_O_Si_bridges": 43, "oxygens_on_one_Si": 10, "O_O_bonds": 0}, "structure_from_the_learned_potentials": {"cell_angstrom": [10.5, 10.5, 30.0], "elements": "O O O Si O O Si Si O O O O O O Si O O Si Si O O O Si O O Si Si Si Si O O O Si Si O O O O O O O O O Si O Si O O O O O O Si Si Si O Si O Si O Si O O Si O Si Si O O O O O O O Hf Hf O O O Hf O O O Hf O Hf Hf O O O O Hf O Hf O O Hf O Hf O Hf O O Hf O Hf O O O O O O Hf O O O O Hf Hf Hf O O O O O Hf O Hf O O O Hf Hf Hf O O Hf O Hf O O O O O Pr Gd O Pr O O O Pr Pr O O Pr Pr O O Gd O O O O", "tags": "01010100010011000111100111110000001010000111001100110011100000001111001121211112211112222111111121111222212212222111221122211112121121122122112111111111111111111111", "positions_angstrom": [[1.491, 1.993, 9.037], [2.173, 4.407, 10.287], [9.067, 2.102, 5.531], [4.938, 9.174, 11.968], [9.126, 8.83, 7.689], [4.219, 5.324, 11.632], [10.117, 4.784, 8.413], [3.852, 3.66, 6.7], [1.049, 8.034, 7.755], [4.598, 0.254, 11.922], [8.272, 7.332, 5.688], [5.706, 0.946, 8.258], [7.266, 2.182, 10.006], [0.362, 10.165, 9.032], [5.2, 6.271, 7.315], [8.322, 10.027, 5.493], [3.523, 3.583, 8.26], [0.896, 0.788, 10.042], [2.658, 5.643, 11.287], [3.373, 7.426, 15.494], [8.986, 9.1, 11.955], [2.605, 4.09, 5.788], [10.39, 8.672, 8.691], [2.244, 0.171, 10.817], [9.342, 6.294, 12.027], [7.506, 2.444, 11.67], [7.693, 9.981, 11.611], [8.837, 5.008, 11.107], [1.323, 4.971, 6.162], [8.034, 4.657, 5.885], [4.728, 7.453, 6.309], [4.507, 6.543, 8.762], [7.152, 0.854, 9.009], [3.943, 8.838, 6.605], [2.57, 7.042, 10.325], [4.949, 4.838, 6.61], [10.009, 4.758, 9.995], [9.481, 3.463, 7.709], [6.614, 1.457, 5.812], [8.233, 0.871, 7.79], [0.058, 4.29, 5.423], [7.364, 10.103, 10.015], [2.655, 1.81, 12.903], [3.71, 7.816, 9.454], [1.112, 4.947, 7.79], [1.286, 8.006, 6.143], [10.399, 1.152, 11.204], [1.821, 5.589, 12.631], [4.82, 10.1, 6.178], [6.773, 6.34, 7.576], [8.677, 3.569, 11.908], [10.159, 7.82, 10.042], [9.26, 3.594, 6.092], [5.319, 1.043, 6.668], [2.592, 3.082, 9.506], [4.245, 8.344, 13.164], [3.291, 1.162, 11.602], [9.29, 6.03, 7.773], [9.034, 8.709, 6.064], [0.013, 8.662, 5.415], [8.076, 6.075, 6.692], [2.578, 8.879, 5.754], [1.52, 6.485, 5.665], [8.101, 0.973, 6.167], [2.663, 6.1, 18.393], [3.766, 8.78, 14.685], [9.958, 7.787, 11.665], [0.616, 8.143, 12.708], [3.565, 8.89, 8.184], [4.25, 2.17, 6.272], [3.703, 2.324, 10.479], [7.825, 0.961, 12.281], [6.895, 5.469, 23.879], [2.403, 6.787, 20.907], [4.183, 5.706, 23.979], [3.896, 5.661, 20.123], [2.9, 3.92, 20.802], [2.392, 1.207, 20.266], [10.07, 8.638, 18.4], [4.3, 1.803, 24.018], [8.207, 0.354, 24.021], [1.57, 3.099, 18.527], [10.49, 5.096, 21.883], [9.336, 9.255, 20.269], [8.892, 6.908, 15.195], [6.965, 7.396, 23.192], [1.401, 3.662, 22.41], [5.262, 7.419, 24.412], [10.481, 3.586, 23.998], [0.043, 5.763, 18.865], [7.143, 4.15, 20.641], [1.201, 4.732, 17.482], [5.683, 6.93, 17.055], [1.255, 7.447, 19.249], [8.103, 1.467, 21.645], [0.402, 0.898, 17.717], [9.558, 9.176, 23.814], [3.397, 9.735, 21.771], [3.49, 2.658, 19.231], [2.47, 4.742, 15.886], [0.273, 1.664, 19.558], [8.024, 8.154, 24.585], [8.31, 6.279, 22.048], [9.174, 5.206, 23.573], [5.69, 2.053, 22.585], [3.838, 10.228, 19.77], [2.714, 2.213, 22.937], [4.894, 5.493, 22.164], [0.869, 7.3, 16.81], [2.329, 5.119, 23.416], [2.978, 0.095, 24.178], [8.482, 9.11, 22.104], [6.385, 3.975, 22.43], [2.496, 9.758, 14.589], [8.08, 6.452, 18.836], [0.384, 10.4, 20.768], [10.257, 6.866, 24.058], [4.173, 9.033, 23.648], [5.212, 0.587, 16.753], [6.465, 7.98, 18.673], [4.631, 3.753, 24.493], [5.491, 0.114, 24.139], [8.018, 3.393, 23.477], [9.408, 3.335, 19.614], [4.408, 4.34, 18.477], [8.996, 5.285, 20.227], [7.379, 9.28, 19.834], [9.385, 1.898, 23.355], [7.812, 8.469, 16.971], [0.206, 0.448, 23.966], [5.115, 1.495, 19.897], [4.122, 5.789, 16.64], [6.827, 0.213, 22.513], [9.372, 6.925, 17.193], [10.192, 10.262, 15.326], [2.876, 7.446, 23.874], [1.687, 0.317, 22.445], [5.071, 9.475, 15.408], [1.293, 6.924, 22.667], [5.798, 8.867, 22.245], [0.287, 2.082, 21.839], [10.412, 7.523, 20.772], [0.835, 8.892, 22.781], [5.279, 6.983, 19.887], [4.281, 3.463, 13.945], [8.876, 10.46, 17.136], [7.436, 5.362, 10.442], [1.622, 9.807, 16.828], [4.678, 8.54, 10.517], [2.424, 9.049, 18.961], [3.534, 1.006, 17.843], [6.717, 7.364, 15.072], [5.523, 4.325, 10.165], [5.125, 9.518, 18.346], [8.994, 0.666, 19.253], [0.572, 0.049, 13.289], [0.775, 6.365, 14.518], [10.112, 5.001, 16.392], [7.007, 1.177, 17.376], [7.387, 2.084, 19.574], [6.106, 3.073, 12.158], [5.228, 5.252, 15.091], [4.824, 1.982, 15.44], [6.525, 9.101, 12.325]]}, "structure_after_r2SCAN": {"cell_angstrom": [10.5, 10.5, 30.0], "elements": "O O O Si O O Si Si O O O O O O Si O O Si Si O O O Si O O Si Si Si Si O O O Si Si O O O O O O O O O Si O Si O O O O O O Si Si Si O Si O Si O Si O O Si O Si Si O O O O O O O Hf Hf O O O Hf O O O Hf O Hf Hf O O O O Hf O Hf O O Hf O Hf O Hf O O Hf O Hf O O O O O O Hf O O O O Hf Hf Hf O O O O O Hf O Hf O O O Hf Hf Hf O O Hf O Hf O O O O O Pr Gd O Pr O O O Pr Pr O O Pr Pr O O Gd O O O O", "tags": "01010100010011000111100111110000001010000111001100110011100000001111001121211112211112222111111121111222212212222111221122211112121121122122112111111111111111111111", "positions_angstrom": [[1.491, 1.993, 9.037], [2.164, 4.439, 10.233], [9.067, 2.102, 5.531], [4.925, 9.218, 11.911], [9.126, 8.83, 7.689], [4.232, 5.349, 11.546], [10.117, 4.784, 8.413], [3.852, 3.66, 6.7], [1.049, 8.034, 7.755], [4.585, 0.292, 11.856], [8.272, 7.332, 5.688], [5.706, 0.946, 8.258], [7.257, 2.2, 9.975], [0.376, 10.164, 8.984], [5.2, 6.271, 7.315], [8.322, 10.027, 5.493], [3.523, 3.583, 8.26], [0.873, 0.793, 9.998], [2.667, 5.665, 11.236], [3.268, 7.551, 15.326], [8.968, 9.116, 11.934], [2.605, 4.09, 5.788], [10.39, 8.672, 8.691], [2.221, 0.19, 10.783], [9.341, 6.31, 11.988], [7.465, 2.478, 11.655], [7.682, 10.008, 11.614], [8.823, 5.011, 11.095], [1.323, 4.971, 6.162], [8.034, 4.657, 5.885], [4.728, 7.453, 6.309], [4.507, 6.543, 8.762], [7.152, 0.854, 9.009], [3.943, 8.838, 6.605], [2.566, 7.079, 10.312], [4.949, 4.838, 6.61], [10.004, 4.744, 9.99], [9.481, 3.463, 7.709], [6.614, 1.457, 5.812], [8.233, 0.871, 7.79], [0.058, 4.29, 5.423], [7.357, 10.108, 10.013], [2.554, 1.892, 12.778], [3.726, 7.828, 9.452], [1.112, 4.947, 7.79], [1.286, 8.006, 6.143], [10.315, 1.162, 11.097], [1.89, 5.522, 12.607], [4.82, 10.1, 6.178], [6.773, 6.34, 7.576], [8.653, 3.582, 11.907], [10.119, 7.817, 10.013], [9.26, 3.594, 6.092], [5.319, 1.043, 6.668], [2.581, 3.092, 9.498], [4.167, 8.364, 13.033], [3.275, 1.195, 11.557], [9.29, 6.03, 7.773], [9.034, 8.709, 6.064], [0.013, 8.662, 5.415], [8.076, 6.075, 6.692], [2.578, 8.879, 5.754], [1.52, 6.485, 5.665], [8.101, 0.973, 6.167], [2.605, 6.359, 18.082], [3.701, 8.886, 14.542], [9.931, 7.806, 11.632], [0.662, 8.197, 12.566], [3.565, 8.89, 8.184], [4.25, 2.17, 6.272], [3.717, 2.337, 10.428], [7.771, 0.991, 12.268], [6.814, 5.872, 23.494], [2.327, 7.119, 20.544], [4.102, 6.109, 23.594], [3.824, 5.996, 19.822], [2.843, 4.256, 20.444], [2.341, 1.531, 19.965], [10.003, 9.002, 18.035], [4.218, 2.206, 23.633], [8.126, 0.757, 23.636], [1.526, 3.378, 18.232], [10.402, 5.484, 21.503], [9.291, 9.615, 19.919], [8.926, 7.192, 14.876], [6.883, 7.799, 22.807], [1.32, 4.065, 22.024], [5.18, 7.822, 24.027], [10.4, 3.989, 23.613], [-0.025, 6.092, 18.544], [7.069, 4.556, 20.27], [1.152, 5.01, 17.245], [5.615, 7.19, 16.738], [1.194, 7.754, 18.889], [8.016, 1.865, 21.272], [0.273, 1.285, 17.379], [9.476, 9.579, 23.429], [3.291, 10.076, 21.414], [3.425, 2.941, 18.943], [2.456, 4.931, 15.65], [0.165, 2.033, 19.228], [7.942, 8.557, 24.2], [8.229, 6.682, 21.663], [9.092, 5.609, 23.187], [5.609, 2.456, 22.2], [3.765, 10.524, 19.446], [2.632, 2.616, 22.552], [4.812, 5.896, 21.779], [0.842, 7.619, 16.581], [2.248, 5.522, 23.031], [2.897, 0.498, 23.793], [8.401, 9.513, 21.718], [6.304, 4.378, 22.045], [2.448, 9.884, 14.41], [8.012, 6.764, 18.453], [0.301, 10.796, 20.403], [10.175, 7.269, 23.673], [4.091, 9.436, 23.263], [5.088, 0.814, 16.437], [6.398, 8.277, 18.298], [4.549, 4.156, 24.108], [5.41, 0.517, 23.753], [7.937, 3.796, 23.092], [9.352, 3.72, 19.25], [4.399, 4.618, 18.186], [8.916, 5.653, 19.881], [7.39, 9.573, 19.359], [9.303, 2.301, 22.97], [7.724, 8.709, 16.589], [0.124, 0.851, 23.581], [5.037, 1.785, 19.566], [4.134, 5.956, 16.452], [6.746, 0.616, 22.128], [9.323, 7.254, 16.868], [10.124, 10.463, 15.076], [2.795, 7.849, 23.489], [1.605, 0.72, 22.06], [5.029, 9.628, 15.152], [1.212, 7.326, 22.282], [5.716, 9.27, 21.86], [0.21, 2.49, 21.456], [10.355, 7.894, 20.402], [0.754, 9.295, 22.396], [5.183, 7.325, 19.504], [3.95, 3.792, 13.816], [8.746, 10.757, 16.831], [7.435, 5.35, 10.395], [1.52, 10.169, 16.607], [4.737, 8.562, 10.458], [2.345, 9.356, 18.655], [3.423, 1.253, 17.553], [6.681, 7.526, 14.762], [5.525, 4.282, 10.113], [5.053, 9.809, 18.026], [8.899, 1.046, 18.934], [0.583, 0.105, 13.121], [0.847, 6.578, 14.412], [10.12, 5.298, 16.09], [6.846, 1.484, 17.011], [7.285, 2.493, 19.156], [6.052, 3.123, 12.068], [5.198, 5.432, 14.864], [4.612, 2.164, 15.141], [6.504, 9.131, 12.328]]}, "notes_on_the_results": {"known_limit": "Where our DFT code holds a lanthanide's 4f shell in the core, it uses pslibrary's PAW files with an added f projector. That projector was set by agreement with VASP, so a repeat in VASP isn't wholly independent. "}, "run_times": ["melt and quench of 2 cells with the learned potential PET-MAD, 64 runs (164 atoms): 1,934 to 5,823 s each on 4 vCPUs (AMD EPYC, Intel Xeon).", "r²SCAN relaxation in VASP, 128 runs (164 atoms): 898 to 4,539 s each on 16 vCPUs (AMD EPYC, Intel Xeon).", "HSE06 single point in VASP, 4 runs (164 atoms): 1,324 to 2,390 s each on 16 vCPUs (AMD EPYC, Intel Xeon)."]}